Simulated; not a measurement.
{"formula": "Cu2PdF8", "space_group": "P2_1/c", "property": "refractive index and optical absorption", "method": {"name": "r²SCAN by independent particles, moved to HSE06's gap, without excitons, local fields, phonons or spin–orbit coupling", "program": "dft", "known_error": "We have no test on magnets, and in our tests on 54 other crystals with direct gaps over 1.2 eV, it missed the refractive index measured below the gap by 3% on average."}, "notes": ["The onsets share the error of HSE06's gap. In our tests on 44 magnetic insulators of 3d metals, HSE06 missed the measured gap, mostly an edge of absorption, by 0.7 eV on average, and was usually too wide.", "The remaining notes are on the crystal's structure and ground state.", "r²SCAN can choose the wrong magnetic order, or give one to a crystal that really has none."], "caution": "Some of these results are doubtful; see the notes after them.", "structure": {"cell": {"a": 4.92, "b": 11.691, "c": 5.246, "beta": 114.32}, "sites": [["Cu", "4e", 0.3034, 0.1701, 0.6132], ["Pd", "2a", 0, 0, 0], ["F", "4e", 0.0014, 0.5915, 0.1929], ["F", "4e", 0.0777, 0.1381, 0.8343], ["F", "4e", 0.5055, 0.7204, 0.1097], ["F", "4e", 0.5831, 0.0304, 0.7874]], "relaxed_in": "r²SCAN", "starting_structure": "a guess, made by putting other elements into another crystal's structure, and relaxing or resizing it with learned potentials"}, "values": {"refractive_index_at_long_wavelengths": 1.94, "electronic_permittivity": 3.78, "refractive_index_at_589_nm": 2.09, "refractive_index_at_589_nm_by_polarisation": {"at 29° from a": 2.02, "along b": 2.07, "at 54° from c": 2.18}, "birefringence_at_long_wavelengths": 0.103, "birefringence_at_589_nm": 0.156, "abbe_number": 6.6, "onset_of_direct_absorption_at_1_per_μm_eV": 2.84, "onset_above_band_gap_eV": 0.01, "onset_of_direct_absorption_at_10_per_μm_eV": 2.98, "direct_absorption_at_589_nm_per_μm": 0, "efficiency_of_an_ideal_solar_cell_0.5_μm_thick_by_direct_absorption_percent": 6.4}, "ground_state": {"method": "r²SCAN", "program": "dft", "energy_above_hull_meV_per_atom": 27, "magnetic_order": "antiferromagnetic"}, "notes_on_the_results": {"notes": ["Every transition is moved up by 1.90 eV, which makes the least direct gap 2.84 eV, as in HSE06. That is also its band gap, to within 0.02 eV.", "The transition across r²SCAN's least direct gap is forbidden or nearly so: its Kane energy 2|p|²/m is under 0.01 eV. No transition at that point up to 3.0 eV higher has a mean Kane energy of 1 eV.", "The polarisations' onsets lie close together: their spread, from where one reaches 1 per μm to where all do, is 0.01 eV.", "Up to 10 eV, the mean ε₂, smoothed by 0.1 eV, has peaks of 1.1 at 3.0 eV, 7.1 at 3.6 eV, 3.0 at 7.8 eV and 2.7 at 8.4 eV.", "Sunlight (AM1.5G) offers 2.9 mA/cm² above the band gap of 2.83 eV, of which a film 500 nm thick on a mirror, with no reflection at its front, absorbs 2.8. With only the radiative loss of a perfect absorber with that gap, a film's efficiency would be 6.4%. That is as uncertain as the absorption near the edge.", "The shift exceeds the gap that it corrects, so the strength of the absorption near the edge is uncertain. Where that absorption is strong, the index is uncertain too, even at long wavelengths. In a magnet one shift for all transitions is crude, and those within an ion's own shell, which colour many such crystals, are missing.", "The remaining notes are on the crystal's structure and ground state.", "The crystal's relaxation moved far from the starting structure.", "Without a U, the gap in r²SCAN of a compound with moments on an open d shell can be several times too narrow."]}, "run_times": {"this_property": ["HSE06 single point with band energies (44 atoms, 20 k-points, bands at 8 k-points, spin-polarised): 93 s on 32 vCPUs (AMD EPYC).", "r²SCAN single point with independent-particle optics (44 atoms, 84 k-points, 366 bands, k·p interpolation between the k-points, spin-polarised): 3.0 min on 16 vCPUs (AMD EPYC).", "r²SCAN single point with independent-particle optics (44 atoms, 84 k-points, 1 k-point for the optics, 75 empty bands, spin-polarised): 94 s on 16 vCPUs (AMD EPYC).", "Together these used 2.0 vCPU-hours."]}}